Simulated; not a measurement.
{"formula": "Gd4GaSbS9", "space_group": "Aea2", "property": "a calculation that gave no result", "of": "relaxed structure and ground state", "method": {"name": "BEEF-vdW", "program": "VASP 6.6.1", "in_general": "The crystal is relaxed with density functional theory in VASP, a plane-wave PAW code, using BEEF-vdW, a nonlocal van der Waals functional that was trained on molecules, solids and surfaces, with spin. DFT starts from a learned potential's guess (PET-MAD or PET-OMat) where that lies near the starting structure, and from the starting structure too where the guess goes far. A few collinear magnetic orders are tried wherever a moment survives, and the relaxation keeps the starting symmetry unless such an order lowers it. All this is at 0 K, for perfectly ordered crystals, without zero-point energy, spin–orbit coupling or a Hubbard U. VASP gives the energies, forces and stresses, and our own optimiser moves the atoms and the cell, with the stress corrected for the finite cutoff."}, "notes": ["Its times may leave out other runs that it had begun."], "structure": {"relaxed_in": null, "starting_structure": "a measured one from the Crystallography Open Database", "before_relaxation": {"space_group": "Aea2", "cell": {"a": 13.573, "b": 13.896, "c": 14.098}, "sites": [["Gd", "8b", 0.101, 0.172, 0], ["Gd", "8b", 0.1039, 0.1115, 0.4466], ["Gd", "8b", 0.1817, 0.1657, 0.7164], ["Gd", "8b", 0.1859, 0.3907, 0.4893], ["Ga", "8b", 0.0923, 0.3948, 0.2267], ["Sb", "8b", 0.1127, 0.4204, 0.7597], ["S", "4a", 0, 0, 0.0077], ["S", "4a", 0, 0, 0.6365], ["S", "8b", 0.0072, 0.1948, 0.8212], ["S", "8b", 0.0677, 0.253, 0.5746], ["S", "8b", 0.0815, 0.0936, 0.2481], ["S", "8b", 0.0994, 0.41, 0.9325], ["S", "8b", 0.19, 0.3021, 0.1313], ["S", "8b", 0.1973, 0.4885, 0.314], ["S", "8b", 0.2459, 0.2342, 0.3832], ["S", "8b", 0.249, 0.0572, 0.0691]]}}, "notes_on_the_results": {"notes": ["It was stopped before it finished."]}, "run_times": {"this_calculation": ["The learned potential PET-OMat, first guess at the structure, which DFT may not use (60 atoms): 10 s on 4 vCPUs (Intel Xeon).", "VASP, BEEF-vdW single point, 14 runs (60 atoms, spin-polarised): from 9.1 min (4 k-points, light settings) to 64 min (3×3×3 k-mesh) on 32 vCPUs, summing to 5.9 h.", "The learned potential PET-OMat, finite-difference Hessian to precondition DFT's relaxation (60 atoms): 15 s on 4 vCPUs (Intel Xeon).", "VASP, BEEF-vdW relaxation (60 atoms, 4 k-points, spin-polarised, 5 steps): 7.8 h on 32 vCPUs (AMD EPYC).", "VASP, BEEF-vdW single point with band energies, unfinished (60 atoms, 3×3×3 k-mesh, spin-polarised): 10 h on 32 vCPUs (Intel Xeon).", "Together these used 756 vCPU-hours."]}}